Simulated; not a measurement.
{"formula": "RbLiOsBr6", "space_group": "P312", "property": "magnetic ordering temperature, exchange couplings and magnons", "method": {"name": "r²SCAN+rVV10 fit to collinear orders' energies, with a classical Monte Carlo", "program": "The DFT code and UppASD 6.0.2", "known_error": "On insulators in our tests, it came within a quarter of the measured ordering temperature for 8 of 17, and was mostly too high."}, "notes": ["These values belong to the calculated collinear order, which may well not be the real one, and another order would have others.", "The couplings are from the energies of collinear orders, with the relaxed crystal held. 10 runs were made, in cells of up to 36 atoms. The k-meshes have 18 to 48 points.", "The magnons are from linear spin-wave theory without anisotropy.", "The Curie–Weiss temperature is much rougher than an ordering temperature, and can have the wrong sign where couplings compete.", "A coupling's neighbours are the number of such pairs that an atom of its first site has, on average.", "With the same couplings, quantum spins S would have mean-field and Curie–Weiss temperatures (S + 1)/S times as large as these classical ones.", "The values leave out spin–orbit coupling.", "The remaining notes are on the crystal's structure and ground state.", "Without a U, the gap in r²SCAN+rVV10 of a compound with moments on an open d shell can be several times too narrow.", "With spin–orbit coupling a gap in r²SCAN+rVV10 is usually too narrow, so it needn't be nearer the real one than the gap without.", "The magnetic orders were compared without spin–orbit coupling, which is strong on Os, and can change which is lowest.", "r²SCAN+rVV10 can choose the wrong magnetic order, or give one to a crystal that really has none."], "caution": "Some of these results are doubtful; see the notes after them.", "values": {"neel_temperature_K": 14, "mean_field_temperature_K": 20, "curie_weiss_temperature_K": 18, "model_keeps_the_order": true, "magnon_bandwidth_meV": 7.7, "fastest_magnon_speed_km_per_s": 0.92, "slowest_magnon_speed_km_per_s": 0.37, "mean_spins_with_what_they_induce_μB": {"Os": 2.0}, "chief_couplings": [{"pair": "Os–Os", "distance_Å": 6.68, "neighbours": 6, "spins": "parallel", "J_meV": 0.83}, {"pair": "Os–Os", "distance_Å": 7.56, "neighbours": 2, "spins": "opposed", "J_meV": -0.16}]}, "structure": {"cell": {"a": 6.682, "c": 7.565}, "sites": [["Rb", "1a", 0, 0, 0], ["Li", "1d", "1/3", "2/3", 0.5], ["Os", "1f", "2/3", "1/3", 0.5], ["Br", "6l", 0.3751, 0.0198, 0.6918]], "relaxed_in": "r²SCAN+rVV10", "starting_structure": "a calculated one from the Alexandria database"}, "ground_state": {"method": "r²SCAN+rVV10", "program": "dft", "energy_above_hull_meV_per_atom": 73, "magnetic_order": "antiferromagnetic", "kind_of_order_is_decided_in_this_method": false}, "notes_on_the_results": {"notes": ["They are fitted to E = −Σ J e·e over pairs of unit vectors, so a positive J favours parallel spins. There are 2 couplings, out to 7.6 Å, which take in those of longer bonds. The fit misses the energies by 0.10 meV per spin, where those energies span 3.6 meV per spin. So large a misfit could hide weak couplings that matter, so the results are rough.", "All of one atom's couplings add up to: Os +5.27 meV. In such a sum each counts as positive where it favours this order. In the model, parallel spins lie 0.32 meV per spin above this order, with the structure held.", "In the model this order is stable against every small turn, so no spiral, canting or other order lies lower.", "The remaining notes are on the crystal's structure and ground state.", "The magnetic order is undecided, since the lowest states are too close to rank with confidence.", "The gap depends on the order: in r²SCAN+rVV10 and on the same k-points, another state, with a net moment of 2.0 μB per formula unit, has a gap that is 0.06 eV narrower.", "By the formula's charges, its Os has four 5d electrons, and in an octahedron spin–orbit coupling usually leaves such an ion with no moment (J = 0). So the real crystal may well have no moments on Os, and no order of them. In our tests K₂OsBr₆ and Ba₂YIrO₆ kept their moments even with the coupling, though both are really non-magnetic (Warzanowski et al., doi:10.1103/PhysRevB.108.125120, 2023; and Hammerath et al., arXiv:1707.06027, 2017)."]}, "run_times": {"this_property": ["r²SCAN+rVV10 single point, 10 runs (spin-polarised): from 10 s (18 atoms, 48 k-points) to 98 s (36 atoms, 18 k-points) on 16 vCPUs (Intel Xeon), summing to 6.6 min.", "UppASD, classical Heisenberg Monte Carlo temperature scan with the model's ground state and spin waves (2 spins and 8 couplings per cell, supercells of some thousands of spins): 17 s on 16 vCPUs (Intel Xeon).", "Together these used 1.8 vCPU-hours."]}}